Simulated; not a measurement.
{"formula": "BiMgO3", "space_group": "R3", "property": "piezoelectric response", "method": {"name": "r²SCAN, from the Berry phases and stresses of strained cells, the Born charges and the vibrations at Γ, at 0 K", "program": "dft", "known_error": "In our tests of r²SCAN on three crystals like wurtzite, d₃₃ was 2 to 20% from the measured one, and a soft crystal's coefficients, or those whose electrons' and atoms' parts largely cancel, can be much further off."}, "notes": ["The coefficients are the independent ones of one domain, in Voigt's notation, with x along a and y in the plane of a and b. e is for a held strain, and d for a free crystal. Both change sign in the inverted crystal.", "The values leave out spin–orbit coupling.", "The remaining notes are on the crystal's structure and ground state.", "The gap in r²SCAN is typically 20 to 30% too narrow, by our tests."], "values": {"largest_longitudinal_e_C_per_m2": 0.73, "largest_longitudinal_d_pC_per_N": 3.6, "largest_shear_d_pC_per_N": 5.4, "size_of_hydrostatic_d_pC_per_N": 5.5, "largest_longitudinal_g_mV_m_per_N": 19.1, "largest_thickness_coupling_k2_percent": 1.5, "largest_shear_thickness_coupling_k2_percent": 0.8, "largest_clamped_film_e31f_C_per_m2": 0.56, "largest_harvesting_figure_GPa": 2.3, "e_C_per_m2": {"e11": 0.06, "e14": 0.02, "e15": -0.26, "e22": 0.21, "e31": -0.76, "e33": -0.55}, "d_pC_per_N": {"d11": 0.1, "d14": 0.9, "d15": -4.0, "d22": 1.8, "d31": -2.1, "d33": -1.4}, "elastic_constants_GPa": {"C11": 218, "C12": 104, "C13": 71.5, "C33": 187, "C44": 59.5, "C14": 5.2, "C15": -11.4}}, "structure": {"cell": {"a": 5.542, "c": 14.216}, "sites": [["Bi", "3a", 0, 0, 0], ["Bi", "3a", 0, 0, 0.2738], ["Mg", "3a", 0, 0, 0.4829], ["Mg", "3a", 0, 0, 0.7745], ["O", "9b", 0.017, 0.313, 0.8731], ["O", "9b", 0.0289, 0.6151, 0.0435]], "relaxed_in": "r²SCAN", "starting_structure": "a calculated one from the Alexandria database"}, "ground_state": {"method": "r²SCAN", "program": "dft", "energy_above_hull_meV_per_atom": 76, "magnetic_order": "none"}, "notes_on_the_results": {"notes": ["The longitudinal e is largest in size along (x, y, z) = (0.61, 0.44, 0.66), at −0.73 C/m². Of that, +0.04 comes from the electrons with the atoms held, and −0.77 from the atoms' shifts, to which the vibration at 127 cm⁻¹ (74% Bi and 20% O, by kinetic energy) gives −0.43.", "A plate's most nearly longitudinal thickness vibration has a coupling k² of up to 1.5%, with the plate's normal along (x, y, z) = (0.00, −0.62, 0.79). Along it, the static permittivity with the cell held is 18.6, and the stiffness against stretching is 197 GPa. A shear thickness vibration's k² is up to 0.8%, with the normal along (x, y, z) = (0.44, 0.90, 0.00). Its motion is along (x, y, z) = (0.56, −0.33, 0.76), with an e of 0.34 C/m² in size and a stiffness at zero field of 65.2 GPa. The static permittivity along that normal is 23.7.", "In a film that its substrate holds in the plane, the transverse coefficient e₃₁,f, which is the charge on its faces for a stretch in the plane, is up to 0.56 C/m² in size, with the film's normal along (x, y, z) = (−0.09, 0.00, 1.00). With that normal, e₃₁,f is −0.56 C/m² for a stretch along (x, y, z) = (−0.43, 0.90, −0.04), against −0.53 for one across that. Of the −0.56, −0.11 comes from the electrons with the atoms held, and −0.45 from the atoms' shifts, to which the vibration at 266 cm⁻¹ (83% O and 11% Bi, by kinetic energy) gives −0.29. The harvesting figure e₃₁,f²/ε is up to 2.3 GPa, with the normal along (x, y, z) = (0.00, 0.07, 1.00), where the film's relative permittivity is 15.6.", "In size, the largest longitudinal d is 3.6 pC/N, along (x, y, z) = (0.00, −0.86, 0.52). The largest voltage coefficient g of a plate with electrodes on its faces, which is d over the free crystal's permittivity, both along its normal, is 19.1 mV m/N, along (x, y, z) = (0.00, −0.80, 0.61). The largest shear coefficient of any cut is 5.4 pC/N in size, with the field along (x, y, z) = (0.48, 0.88, 0.00), and the shear in a plane that contains the field. The hydrostatic coefficient, which is the polarisation that an equal pressure on all sides gives, is 5.5 pC/N in size. For a field along the polar axis, in whichever sense gives the larger result, the least of the three principal strain coefficients is 1.4 pC/N, so the crystal swells in every direction."]}, "run_times": {"this_property": ["r²SCAN DFPT Γ-point phonons, permittivity and Born charges with their ground state (10 atoms, 5×5×5 k-mesh, further k-points of its own for the field's response): 61 s on 4 vCPUs (Intel Xeon 6975P-C).", "r²SCAN single point with Berry-phase polarisation, 5 runs (10 atoms, 6×6×6 k-mesh): 17 to 33 s each on 4 vCPUs (AMD EPYC), summing to 2.4 min.", "Together these used 14 vCPU-minutes."]}}